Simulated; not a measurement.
{"series": "Crystals in I4/mcm with 2+8 Sr and 2+4 X in the primitive cell: Hall coefficients", "what_changes": "the element X, and at times its site or the structure's type", "about": "These values are gathered from the members' own records, and the series may have further members that aren't given here. A pair of members is compared in the methods that have both. The methods disagree on it if two put it in opposite orders, each by more than any stated margin, and it's otherwise too close to tell if one is within that margin. Signs are counted likewise. A percentage is null where the mean size is within the margin. Agreement between methods doesn't show that they're right.", "quantities": [{"quantity": "the mean weak-field Hall coefficient at 295 K, for equal mean free paths, in 1e-10 m³/C", "methods_and_checks": ["Plane-wave PAW DFT, on perfect crystals at zero pressure, some of which may really be disordered, or stable only at another pressure or temperature. The main method is r²SCAN. Every method takes the main one's 0 K lattice. The transport is semiclassical, and the scattering isn't calculated: all states are assumed to have equal paths. The mean is a third of the Hall tensor's trace, and is negative for electrons. Our Hall coefficients missed their lab check, which was fixed beforehand for equal paths. In 15 nonmagnetic compounds at room temperature, two of them silicides and none an aluminide, the main method's differed from the measured ones by a median 59%, with one sign wrong, and 5 of 14 elements' signs were wrong too. For equal times the compounds' differed by 57%, with no sign wrong. With the phonons' own scattering they differed by 39%, with no sign wrong, in the 14 that gave a value. Most of the measurements are of films or were read off figures, and three doubtful ones were left out. Other studies of three of our worst misses, which we looked for only afterwards, differ from those used by up to tenfold and lie nearer to ours, so these figures may overstate our errors up to twofold."], "members": [{"member": "Sr5Ge3 (I4/mcm)"}, {"member": "Sr5Sn3 (I4/mcm)", "note": "In r²SCAN the search found a spin-polarised state 0.1 meV an atom lower, with next to no net moment on any atom. It wasn't taken, so the values are those of the state without spin. r²SCAN tends to overstate metals' magnetism, so the real crystal may have no such state. In r²SCAN, LAK, HSE06 and r²SCAN with spin–orbit coupling its Fermi surface is small, so a slight shift of its bands or slight doping could change these values greatly. For a field along at least one axis, the Hall coefficient's sign depends on the scattering.", "r²SCAN": -117.0, "PBEsol": 6.88, "LAK": -103.0, "HSE06": -256.0, "r²SCAN with spin–orbit coupling": -82.8}]}, {"quantity": "the mean weak-field Hall coefficient at 295 K, for equal relaxation times, in 1e-10 m³/C", "methods_and_checks": ["Plane-wave PAW DFT, on perfect crystals at zero pressure, some of which may really be disordered, or stable only at another pressure or temperature. The main method is r²SCAN. Every method takes the main one's 0 K lattice. The transport is semiclassical, and the scattering isn't calculated: all states are assumed to have equal times. The mean is a third of the Hall tensor's trace, and is negative for electrons. Our Hall coefficients missed their lab check, which was fixed beforehand for equal paths. In 15 nonmagnetic compounds at room temperature, two of them silicides and none an aluminide, the main method's differed from the measured ones by a median 59%, with one sign wrong, and 5 of 14 elements' signs were wrong too. For equal times the compounds' differed by 57%, with no sign wrong. With the phonons' own scattering they differed by 39%, with no sign wrong, in the 14 that gave a value. Most of the measurements are of films or were read off figures, and three doubtful ones were left out. Other studies of three of our worst misses, which we looked for only afterwards, differ from those used by up to tenfold and lie nearer to ours, so these figures may overstate our errors up to twofold."], "members": [{"member": "Sr5Ge3 (I4/mcm)"}, {"member": "Sr5Sn3 (I4/mcm)", "note": "In r²SCAN the search found a spin-polarised state 0.1 meV an atom lower, with next to no net moment on any atom. It wasn't taken, so the values are those of the state without spin. r²SCAN tends to overstate metals' magnetism, so the real crystal may have no such state. In r²SCAN, LAK, HSE06 and r²SCAN with spin–orbit coupling its Fermi surface is small, so a slight shift of its bands or slight doping could change these values greatly. For a field along at least one axis, the Hall coefficient's sign depends on the scattering.", "r²SCAN": -592.0, "PBEsol": -134.0, "LAK": -584.0, "HSE06": -1330.0, "r²SCAN with spin–orbit coupling": -467.0}]}, {"quantity": "the transverse magnetoresistance at 295 K, in 10 T and for a path of 10 nm, in %", "methods_and_checks": ["Plane-wave PAW DFT, on perfect crystals at zero pressure, some of which may really be disordered, or stable only at another pressure or temperature. The main method is r²SCAN. Every method takes the main one's 0 K lattice. The transport is semiclassical, and the scattering isn't calculated: all states are assumed to have equal paths. It's a mean over three axes at right angles, and has no lab check."], "members": [{"member": "Sr5Ge3 (I4/mcm)"}, {"member": "Sr5Sn3 (I4/mcm)", "note": "In r²SCAN the search found a spin-polarised state 0.1 meV an atom lower, with next to no net moment on any atom. It wasn't taken, so the values are those of the state without spin. r²SCAN tends to overstate metals' magnetism, so the real crystal may have no such state. In r²SCAN, LAK, HSE06 and r²SCAN with spin–orbit coupling its Fermi surface is small, so a slight shift of its bands or slight doping could change these values greatly.", "r²SCAN": 4.0, "PBEsol": 4.4, "LAK": 4.1, "HSE06": 3.9, "r²SCAN with spin–orbit coupling": 3.3}]}]}